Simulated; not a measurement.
{"formula": "BaCa2SbAs", "space_group": "P4mm", "property": "Pockels effect", "method": {"name": "r²SCAN perturbation theory for χ⁽²⁾, the Raman tensors and the Born charges, and r²SCAN+rVV10 finite displacements for the vibrations at Γ, in a clamped cell at 0 K and at low optical frequency", "program": "The DFT code, with our own scripts for combining those by Veithen, Gonze and Ghosez's formula", "known_error": "In our tests on ten bulk crystals with gaps over 1.5 eV in r²SCAN, a main entry was typically 16% from the measured one and 0.6 to 1.3 times it, but three or four times off against films of AlN and GaN, and other entries were rougher."}, "notes": ["r is in Voigt's notation, with x, y and z along a, b and c. Symmetry gives the entries that aren't listed, and all change sign in the inverted crystal.", "Each largest value is over all polarisations of the light and directions of the field. The field's sense, which isn't given, is the one that makes r positive, and its parts' signs follow that.", "A field E changes the refractive index n by −n³rE/2.", "The values leave out spin–orbit coupling.", "The remaining notes are on the crystal's structure and ground state.", "The gap in r²SCAN+rVV10 is typically 20 to 30% too narrow, by our tests."], "values": {"largest_r_pm_per_V": 6.29, "largest_n3r_pm_per_V": 96.6, "largest_n3r_over_the_permittivity_along_the_field_pm_per_V": 8.22, "of_the_largest_r": {"light_polarised": "at θ = 50° from z, at any φ", "field": "at θ = 75° from z and at the light's φ", "electrons_part_pm_per_V": 2.5, "ions_part_pm_per_V": 3.8, "clamped_permittivity_along_the_field": 13.8, "vibrations_that_give_most": [{"frequency_cm-1": 51, "part_pm_per_V": 3.06, "kinetic_energy": "66% on Ba, 16% on Sb and 10% on Ca"}, {"frequency_cm-1": 158, "part_pm_per_V": 0.52, "kinetic_energy": "81% on Ca and 11% on As"}]}, "of_the_largest_n3r_over_the_permittivity": {"light_polarised": "at θ = 90° from z, at any φ", "field": "along c", "refractive_index": 2.522, "r_pm_per_V": 4.95, "electrons_part_pm_per_V": 2.2, "ions_part_pm_per_V": 2.75, "clamped_permittivity_along_the_field": 9.65, "vibrations_that_give_most": [{"frequency_cm-1": 182, "part_pm_per_V": 1.19, "kinetic_energy": "74% on Ca and 20% on As"}, {"frequency_cm-1": 92, "part_pm_per_V": 1.08, "kinetic_energy": "62% on Sb and 34% on Ba"}]}, "r_pm_per_V": {"r51": -6.18, "r13": -4.95, "r33": 3.11}, "electrons_parts_pm_per_V": {"r51": -2.36, "r13": -2.2, "r33": 0.79}, "ions_parts_pm_per_V": {"r51": -3.81, "r13": -2.75, "r33": 2.32}, "refractive_indices_for_light_polarised": {"across c": 2.522, "along c": 2.431}}, "structure": {"cell": {"a": 5.238, "c": 7.179}, "sites": [["Ba", "1a", 0, 0, 0], ["Ca", "2c", 0.5, 0, 0.4251], ["Sb", "1b", 0.5, 0.5, 0.1576], ["As", "1a", 0, 0, 0.5666]], "relaxed_in": "r²SCAN+rVV10", "starting_structure": "a calculated one from the Alexandria database"}, "ground_state": {"method": "r²SCAN+rVV10", "program": "dft", "energy_above_hull_meV_per_atom": 120, "magnetic_order": "none"}, "notes_on_the_results": {"notes": ["The electrons' response keeps r²SCAN's own gap, which is about 2.0 eV on its k-mesh, though a mesh can miss the band edges. The cell is clamped, as above its acoustic resonances, so the part that a piezoelectric strain adds is left out.", "The product n³r is largest for about the same light and field as r."]}, "run_times": {"this_property": ["r²SCAN DFPT Raman tensors and χ⁽²⁾ with their ground state (5 atoms, 100 k-points, 384-point k-mesh for the density and further k-points of its own for the field's response): 1.9 min on 16 vCPUs (Intel Xeon).", "r²SCAN+rVV10 finite-difference Γ-point phonons with their ground state (5 atoms, 72 k-points): 39 s on 16 vCPUs (Intel Xeon).", "r²SCAN DFPT permittivity and Born charges with their ground state (5 atoms, 72 k-points, 250-point k-mesh for the density and further k-points of its own for the field's response): 58 s on 4 vCPUs (Intel Xeon).", "Together these used 44 vCPU-minutes."]}}